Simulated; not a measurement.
{"film": "amorphous Sn–Zn oxide (Sn:Zn = 1:2)", "defect": "one H in an oxygen vacancy", "series": "Single H atoms in oxygen vacancies in amorphous Sn–Zn oxide (Sn:Zn = 1:2), from site to site", "method": "Plane-wave PAW DFT in our DFT code, at the one k-point (¼, ¼, ¼) and at the film's own fixed lattice. r²SCAN found the structures, with the middle of a smooth cutoff at 330 eV in the searches and then at 540 eV. HSE06, DD-PBE0 and HISS are single points at those structures, at 510 eV. DD-PBE0 has 1/ε∞ = 0.269 of exact exchange, by the film's calculated ε∞, and HISS is a double range-separated hybrid. An even number of electrons was relaxed without spin, and then tested for a lower magnetic state in r²SCAN, but in the hybrids only at saddles with a narrow gap. \"HSE06, relaxed\" is no single point, but has each structure converged again in HSE06. At each charge DFT relaxed starting structures about the site, and for a full shell that stayed there a learned potential proposed more. The lowest form at the site was taken, which needn't be the lowest in the cell. Where hops were searched, it then settled, step by step, into any lower minimum that it reaches with its electrons kept, either over less than 0.2 eV or, if that minimum is no hop away, by a way no higher than its lowest hop. Values are for the settled form unless they say otherwise. Only forms with the H on metal were searched, and a hydroxyl beside trapped electrons may lie lower, as one did by 1.1 eV in r²SCAN in a cell of amorphous SnO₂. Further electrons count as the defect's if a metal within 4.2 Å of the H has a good share of them, so their trap may be a new bond beside it. Some starts at −1 moved metals, an O or the H by 1 to 3 Å to make room for one, and how fast such a form arises is unknown. The learned potential followed up only the first round of those starts, and only where that gave a new or lower form. A formation energy has the Fermi level at the conduction edge, counts O from ½O₂ and H from ½H₂ at rest, and has Kumagai and Oba's correction for a charge's images. A level (q/q′) is the Fermi level at which those charges tie. Levels are counted from the same method's conduction edge in the perfect cell, with its atoms at rest, so a negative one is in the gap and a positive one in the band. That edge is at Γ, from a 2×2×2 mesh. Electrons that spread over more than a quarter of the atoms are the band's, and give no value. Atoms' shares and charges, lengths and harmonic wavenumbers are r²SCAN's. A free energy adds the ideal gas and three modes for each atom that comes or goes, and no other change in the film's vibrations or edges. To see whether the glass itself had relaxed, each full shell's form was undone, with any missing O put back in the best of up to 25 holes. A form one hop away wasn't, and may include such a gain. It's the end of one of the lowest few hops, and others may end lower. A metal counts as bonded to O and to H within 2.6 and 2.35 Å for Sn and 2.5 and 2.25 Å for Zn. A bond to O is broken or made if it passes that by 0.15 Å on both sides. Coordinates are in Å from the O, the vacant site, the H or the middle of two H.", "film's_making": "The film is modelled by 6 cubic and periodic cells of 154 atoms, with no surface and no hydrogen of their own. They're fully oxidised (Sn at +4, Zn at +2), so no cation dopes them, and they have no carriers. A learned potential cooled each from a melt, at 30 K/ps from 1,900 to 700 K, at no pressure. Its cations began mixed at random, and cells so small can't show whether they would separate. 1 more of this film's cells was dropped for beginning to crystallise. r²SCAN relaxed the cells to zero pressure, though a cube keeps a shear stress, mostly of 1 to 2 GPa, and aged them: it put a vacancy (neutral, and +2) or a proton at each O, or a hydride beside each metal atom, relaxed, undid that and relaxed again, and kept forms that were over 0.04 eV lower with no O–O or metal–metal bond. A wider search can still find lower ones. A sputtered or ALD film isn't made so, and its structure may differ.", "known_errors": "A random sample of defects was repeated, across some tens of amorphous oxides of In or Sn with various other cations. At the same structures, 34 r²SCAN levels differed in VASP by 0.03 eV, and 70 formation energies by 0.05 (root mean squares; 2 and 4% of the gap). From each method's conduction edge, 136 levels lay on average 0.53 eV higher in r²SCAN than in the RPA with G₀W₀'s edge, and 0.38 higher in HSE06 (20 and 14% of G₀W₀'s gap). DD-PBE0's and HISS's differed from the RPA's by 2 and 4% of it (root mean squares), though their gaps are 19 and 23% wider. None of those was a one-electron level, or that of a hydroxyl's own search. The following tests are of the same methods in amorphous In–Ga–Zn oxides, and not in this film. At 34 sites r²SCAN's search was repeated with twice the effort and another seed. Of their 60 forms, 49 kept their energy within 0.05 eV. Seven came out lower, by up to 0.4 eV (about 30% of r²SCAN's gap), and four higher, by up to 0.75. Forms in five compositions were relaxed again in cells eight times as large, in r²SCAN at the lower cutoff and with no new search. Some bare vacancies then gave their electrons to the band, and fell by 0.4 to 1.5 eV (30% of r²SCAN's gap or more), so the small cell can hold forms that a film wouldn't. They were all three neutral ones whose filled level lay within 0.3 eV of the conduction edge, three of 13 from there to 0.7, and seven of nine at +1 within 0.6, but none of 13 deeper forms. With electrons kept at the defect, 39 levels moved by 0.05 eV (root mean square; 4% of that gap), and 81 formation energies by 0.06, but 20 others, in which more than five atoms move over 0.5 Å, by 0.18 (15%). Those tests were made before starts that rearrange the film were added at −1. With about twice the starts, that form's energy then stayed within 0.05 eV at 11 of 16 sites, fell at two, by up to 0.7 eV (about half of r²SCAN's gap), and rose at three, by up to 0.5. In cells eight times as large, 20 forms with two electrons trapped beside one H were relaxed again too. Five of the nine whose filled level lay over r²SCAN's conduction edge or within 0.3 eV of it gave them to the band, but none of 11 deeper ones. With their electrons kept, their levels moved by 0.05 eV (root mean square; 3% of r²SCAN's gap).", "lab_check": "Nothing that this method gives for defects in this film has been checked against measurements. Against six measured amorphous oxides with Sn or Mg, HSE06's gaps were on average 31% too narrow, and HISS's and DD-PBE0's 12 and 15% off (root mean squares). What follows is of the same method in oxides of In, Ga and Zn alone. We found no measured thermodynamic level or formation energy of this defect in an amorphous film, so those and their trends with composition are unchecked. In crystalline ZnO, r²SCAN makes H on an O site a shallow donor, as is observed. Five of hydrogen's harmonic wavenumbers in crystalline ZnO and In₂O₃ were 5.3% from measured ones in r²SCAN (root mean square, with the stretches' anharmonicity taken out), which just misses our bar of 5%. This defect's two were 8% low and 5% high. HSE06's gap of amorphous InGaZnO₄ is 21% under measured ones, and DD-PBE0's and HISS's are 8 to 9% over.", "cell": {"atoms": "Sn22 Zn44 O88", "side_Å": 12.36, "film's_density_g/cm³": 5.98}, "site": "cell 1, site 118 (Sn2Zn), an O that was chosen at random, apart from its cell's others", "that_O_in_the_perfect_film": {"its_metals_(and_how_many_O_each_has)": "Sn at 2.00 Å (5 O), Sn at 2.06 Å (6 O), Zn at 2.09 Å (4 O)", "Bader_charge_e": -1.31, "electron's_potential_energy_over_the_mean_at_O_eV": 0.13, "atoms_within_3.5_Å_xyz": "O 0.00 0.00 0.00; Sn -1.51 0.28 1.28; Sn 1.15 -0.40 -1.67; Zn 0.21 2.07 -0.13; O -1.78 1.97 0.03; O 2.67 -0.34 -0.25; O 1.09 0.59 2.49; O 1.41 1.85 -1.58; Zn 2.29 -0.65 1.59; O -0.55 -0.05 -2.86; O -1.32 -1.46 2.35; O 1.16 -2.38 -1.61; O -3.33 -0.42 0.81; Zn 0.21 -2.71 2.18"}, "cell's_gap_eV": {"r²SCAN": 1.38, "HSE06": 2.49, "DD-PBE0": 3.38, "HISS": 3.44, "HSE06, relaxed": 2.54}, "calculated_static_permittivity_in_the_correction": 14.5, "charges": [{"charge": "+1", "starting_structures": "29", "hydrogen_is": "H on metal", "hydrogen": [{"nearest_O_Å": 2.65, "its_metals": "Sn at 1.84 Å (5 O), Sn at 2.15 Å (5 O)", "Bader_charge_e": -0.44}], "from_the_chosen_site_Å": 0.4, "film's_change": {"furthest_move": "Zn by 0.63 Å", "move_over_0.5_Å": "1 Zn", "bonds_broken": "2 Zn–O", "bonds_made": "1 Sn–O and 1 Zn–O"}, "atoms_within_3.5_Å_xyz": "H 0.00 0.00 0.00; Sn -1.06 0.66 1.35; Sn 1.36 -0.04 -1.67; O -1.27 2.32 0.08; O 2.74 0.03 -0.21; O -0.39 0.32 -2.73; O 1.12 1.01 2.38; O -1.06 -1.13 2.38; O 1.35 -2.01 -1.55; O 1.55 2.22 -1.47; O -2.97 0.04 0.85; Zn 0.53 3.05 -0.15; Zn 2.75 0.05 1.72; Zn 0.47 -2.40 2.23; Zn -1.60 -1.19 -2.84", "H's_wavenumbers_cm⁻¹": [1393, 747, 668], "formation_energy_eV": {"r²SCAN": 2.96, "HSE06": 3.09, "DD-PBE0": 3.52, "HISS": 3.91, "HSE06, relaxed": 3.12}, "of_which_the_images'_correction_in_r²SCAN_eV": 0.1, "a_lower_form_one_hop_away": {"hop": "from H on metal to a hydroxyl", "barrier_in_r²SCAN_eV": 0.92, "formation_energy_eV": {"r²SCAN": 2.91, "HSE06": 2.87, "DD-PBE0": 3.29, "HISS": 3.6, "HSE06, relaxed": 2.91}}, "to_add_for_a_free_energy_eV": {"for its H, against 0.05 bar of H₂": {"100 °C": 0.29, "250 °C": 0.41}, "note": "Those two gases can't be in equilibrium together. In H₂, water sets a far lower potential for O, which wasn't calculated."}}, {"charge": "0", "starting_structures": "11, of which 1 trapped their charge elsewhere in the film and 5 gave electrons to the conduction band", "hydrogen_is": "H on metal", "hydrogen": [{"nearest_O_Å": 2.476, "its_metals": "Zn at 1.63 Å (3 O), Zn at 1.92 Å (4 O)", "Bader_charge_e": -0.44}], "trapped_electrons": {"of_the_highest_filled_level": "Sn with 4 O has 23% (and gains 0.53 e)"}, "from_the_chosen_site_Å": 2.23, "film's_change": {"furthest_move": "Zn by 0.58 Å", "move_over_0.5_Å": "1 Zn", "bonds_broken": "1 Zn–O", "bonds_made": "1 Zn–O"}, "trapped_electrons'_Kohn–Sham_level_eV": {"r²SCAN": 0.01, "HSE06": -0.51, "DD-PBE0": -1.3, "HISS": -1.06, "HSE06, relaxed": -0.61}}, {"charge": "−1", "starting_structures": "116, of which 33 gave electrons to the conduction band, 14 trapped their charge elsewhere in the film and 2 went to another place or bonding", "hydrogen_is": "H on metal", "hydrogen": [{"nearest_O_Å": 2.732, "its_metals": "Sn at 1.83 Å (5 O), Sn at 2.10 Å (5 O)", "Bader_charge_e": -0.45}], "trapped_electrons": {"of_the_highest_filled_level": "Sn with 4 O has 21% (and gains 0.98 e), Zn with 4 O has 11% (and gains 0.19 e)", "closest_of_those_metals": "Sn–Zn at 2.78 Å, against 3.15 in the perfect film"}, "from_the_chosen_site_Å": 0.5, "film's_change": {"furthest_move": "O by 2.06 Å", "move_over_0.5_Å": "9 O and 7 Zn", "bonds_broken": "2 Sn–O and 8 Zn–O", "bonds_made": "2 Sn–O and 13 Zn–O"}, "atoms_within_3.5_Å_xyz": "H 0.00 0.00 0.00; Sn -0.84 0.79 1.42; Sn 1.30 0.03 -1.64; O -0.97 2.55 0.20; O -0.42 0.32 -2.73; O 2.77 0.17 -0.18; O 1.42 -1.95 -1.39; O 1.13 0.74 2.46; O -1.07 -1.11 2.39; O 1.45 2.09 -1.38; O -2.79 0.33 0.84; Zn 2.74 -0.22 1.74; Zn 0.47 -2.38 2.32; Zn -1.59 -1.20 -2.84", "H's_wavenumbers_cm⁻¹": [1476, 756, 711], "trapped_electrons'_Kohn–Sham_level_eV": {"r²SCAN": -0.78, "HSE06": -1.51, "DD-PBE0": -2.33, "HISS": -2.16, "HSE06, relaxed": -1.54}, "formation_energy_eV": {"r²SCAN": 3.93, "HSE06": 3.59, "DD-PBE0": 3.26, "HISS": 3.66, "HSE06, relaxed": 3.54}, "of_which_the_images'_correction_in_r²SCAN_eV": 0.09, "to_add_for_a_free_energy_eV": {"note": "Those two gases can't be in equilibrium together. In H₂, water sets a far lower potential for O, which wasn't calculated."}}], "level_(+1/−1)_from_the_conduction_edge_eV": {"r²SCAN": 0.48, "HSE06": 0.25, "DD-PBE0": -0.13, "HISS": -0.12, "HSE06, relaxed": 0.21}, "that_level_with_the_lower_forms_one_hop_away_eV": {"r²SCAN": 0.51, "HSE06": 0.36, "DD-PBE0": -0.01, "HISS": 0.03, "HSE06, relaxed": 0.31}, "stable_charge_at_the_conduction_edge,_before_any_hop": {"r²SCAN": "+1", "HSE06": "+1", "DD-PBE0": "−1", "HISS": "−1", "HSE06, relaxed": "+1"}, "those_methods_agree_on_it": false, "formation_energy_of_this_site's_vacancy_with_no_H,_before_any_settling_elsewhere,_by_charge_eV": {"0": {"r²SCAN": 3.29, "HSE06": 3.16, "DD-PBE0": 3.23, "HISS": 3.7, "HSE06, relaxed": 3.15}}, "energy_of_filling_it_from_H₂,_for_each_H,_with_electrons_at_the_conduction_edge_eV": {"from charge 0 to +1": {"r²SCAN": -0.32, "HSE06": -0.07, "DD-PBE0": 0.29, "HISS": 0.21, "HSE06, relaxed": -0.03}}, "notes": ["At charge 0, in r²SCAN and HSE06, the highest filled level lies over the conduction edge or within 0.6 eV of it, so in a larger cell the band may take its electrons.", "At charge −1, the film doesn't go back once the defect is undone, but in r²SCAN stays 0.84 eV over where it began.", "In HISS, the other charge is the stable one after that hop."], "note_on_the_runs": "A run of rough relaxations has up to four, with the time of all and the steps of the longest.", "run_times": ["rough r²SCAN relaxations of a search, in our DFT code, 74 runs (154 atoms): 56 to 1,737 s each on 4 vCPUs (AMD EPYC, AMD EPYC 9755, Intel Xeon).", "relaxations with a learned potential, and not DFT, 2 runs (154 atoms): 7 to 8 s each on one shared H100.", "r²SCAN relaxation and single point, in our DFT code, 7 runs (154 atoms): 152 to 764 s each on 8 vCPUs (AMD EPYC, AMD EPYC 9755).", "single points in HSE06, DD-PBE0, HISS, with the search for lower states, in our DFT code, 6 runs (154 atoms): 37 to 163 s each on one H100.", "HSE06 relaxation and single point, in our DFT code, 6 runs (154 atoms): 22 to 53 s each on one H100.", "r²SCAN force constants by finite differences, in our DFT code, 3 runs (154 atoms): 201 to 712 s each on 8 vCPUs (AMD EPYC, AMD EPYC 9755, Intel Xeon).", "the molecule O₂ in each method, in our DFT code (2 atoms): 188 s on 8 vCPUs (Intel Xeon).", "the molecule H₂ in each method, in our DFT code (2 atoms): 237 s on 8 vCPUs (Intel Xeon).", "single points in r²SCAN, HSE06, DD-PBE0, HISS, with the search for lower states, in our DFT code (154 atoms): 136 s on one H100.", "single points in HSE06, with the search for lower states, in our DFT code (154 atoms): 33 s on one H100."]}